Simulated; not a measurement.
{"formula": "Ti", "space_group": "Ibam", "property": "Bader charges", "method": {"name": "r²SCAN, with Bader's analysis of the density", "program": "our DFT code", "known_error": "In our tests on over 100 crystals, our DFT code's and VASP's mean charges of an element differed by 0.01 e in the median, and by about 0.3 e at most, in perchlorates, where our DFT code's match a calculation with all the electrons."}, "notes": ["Sites are numbered by element in the order of the structure's list, and are given only where an element's atoms differ by 0.05 e or more.", "A Bader charge is not an oxidation state: in a salt it's usually smaller, and in an alloy it also counts how the atoms share the space.", "Our own script averages the atoms' charges, and gives any maximum of the density on a bond between two like atoms of a non-metal or metalloid to those atoms.", "Electrons between the atoms, as in an electride, count as an atom's unless the density has a maximum there."], "caution": "The crystal's structure or ground state is in some doubt; see the notes after the results.", "structure": {"cell": {"a": 4.993, "b": 7.47, "c": 5.565}, "sites": [["Ti", "4a", 0, 0, 0.25], ["Ti", "8j", 0.0869, 0.323, 0]], "relaxed_in": "r²SCAN", "starting_structure": "a calculated one from the Open Quantum Materials Database"}, "values": {"mean_charges_e": {"Ti": 0.0}, "charges_of_unlike_sites_e": {"Ti1": 0.17, "Ti2": -0.08}, "mean_basin_volumes_Å3": {"Ti": 17.3}}, "ground_state": {"method": "r²SCAN", "program": "our DFT code", "energy_above_hull_meV_per_atom": 12, "magnetic_order": "none"}, "notes_on_the_results": {"notes": ["The remaining notes are on the crystal's structure and ground state.", "The crystal lies 12 meV per atom above another structure of this formula, one from the Materials Project in space group P6/mmm."]}, "run_times": {"this_property": ["Our DFT code, r²SCAN single point with Bader charges (6 atoms, 10×10×10 k-mesh): 64 s on 4 vCPUs (Intel Xeon)."]}}